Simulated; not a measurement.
{"formula": "CeSe2Cl2", "space_group": "C2/m", "property": "orbital make-up of the electronic states", "method": {"name": "r²SCAN+rVV10, with Löwdin's projections of the states", "program": "our DFT code", "known_error": "In our tests on 61 crystals, our DFT code and VASP agreed within 0.05 eV on a centre and 1 point on a share nine times in ten, but another choice of orbitals often changes a share by 10 to 60% of itself, and typically moves a centre by 0.1 eV, or by 0.3 for an early metal's d and 0.7 for a metal's p."}, "notes": ["Our DFT code projects the states on free atoms' orbitals, made orthogonal by Löwdin's method, and our own script averages over energy, so counts and shares are approximate.", "A shell's centre is the mean energy of the middle 80% of its filled states, over all its element's atoms, and its marks are the means around their 10% and 90% points. Its count includes its share of the bonds, so a formally empty shell has one too.", "Energies are from the valence-band top, and states are counted down to −12 eV, or −17 for Ce 5d, Se 4p and Cl 3p. A shell may have gaps between its marks, so its centre is a mean and needn't be a level. Weight in a distant band can pull a mark far out, and the centre too.", "The shares of the highest filled and the lowest empty state are means over any states that are degenerate with them. Those within 0.3 eV can differ, since a flatter band nearby can outweigh that state.", "The rest of the states lies in shells that aren't named, such as most elements' outer s, or in no orbital, as between the atoms. Most metals' empty p shells aren't projected on, so their neighbours' counts and shares take in part of that weight.", "The d shell of Ce is wide enough to take in part of the neighbours' states, so its weight in the filled states can be too high.", "These states are calculated without spin–orbit coupling, which would split Ce 4f and Se 4p."], "caution": "The crystal's structure or ground state is in some doubt; see the notes after the results.", "values": {"filled_shells": {"Ce 5d": {"electrons_per_atom": 2.0, "centre_eV": null, "lower_mark_eV": null, "upper_mark_eV": -1.0}, "Ce 4f": {"electrons_per_atom": 1.0, "centre_eV": -1.2, "lower_mark_eV": -3.2, "upper_mark_eV": -0.1}, "Se 4p": {"electrons_per_atom": 4.1, "centre_eV": -2.49, "lower_mark_eV": -4.9, "upper_mark_eV": -0.6}, "Cl 3p": {"electrons_per_atom": 5.3, "centre_eV": -3.28, "lower_mark_eV": -4.3, "upper_mark_eV": -2.3}}, "shares_within_0.3_eV_of_the_valence_band_top_percent": {"Se 4p": 51, "Ce 4f": 42, "Ce 5d": 5, "Cl 3p": 1, "the rest": 1}, "shares_within_0.3_eV_of_the_conduction_band_bottom_percent": {"Ce 4f": 96, "Se 4p": 2, "Cl 3p": 1, "Ce 5d": 1}, "shares_of_the_highest_filled_state_percent": {"Ce 4f": 52, "Se 4p": 43, "Ce 5d": 4, "the rest": 1}, "shares_of_the_lowest_empty_state_percent": {"Ce 4f": 98, "Se 4p": 1, "Ce 5d": 1, "the rest": 1}}, "structure": {"cell": {"a": 6.86, "b": 13.183, "c": 6.798, "beta": 113.23}, "sites": [["Ce", "4g", 0, 0.1519, 0], ["Se", "4i", 0.1482, 0, 0.3474], ["Se", "4i", 0.3431, 0, 0.1369], ["Cl", "8j", 0.2795, 0.2918, 0.2497]], "relaxed_in": "r²SCAN+rVV10", "starting_structure": "a calculated one from the Alexandria database"}, "ground_state": {"method": "r²SCAN+rVV10", "program": "our DFT code", "energy_above_hull_meV_per_atom": 97, "magnetic_order": "none"}, "notes_on_the_results": {"notes": ["Part of Ce 5d lies far down, among the s bands, which pull its lower mark down to −14.1 eV, and can pull its centre too, which comes out at −4.39 eV, so neither is given as a value.", "The remaining notes are on the crystal's structure and ground state.", "In r²SCAN+rVV10, a gap as narrow as this crystal's is often half the real one, or less."]}, "run_times": {"this_property": ["Our DFT code, r²SCAN+rVV10 single point with density of states (10 atoms, 5×5×5 k-mesh, 900-point k-mesh for the density of states): 70 s on 16 vCPUs (Intel Xeon)."]}}